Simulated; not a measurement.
{"formula": "Sr2Zn7Ga", "space_group": "P-4m2", "property": "plasma frequency and Fermi velocity", "method": {"name": "r²SCAN", "program": "The DFT code and BoltzTraP2 26.3.1", "known_error": "In our tests on 28 metals, its plasma frequencies missed the measured ones by 13% in the median and were mostly too high, most of all in the magnets Fe and FeSn, at 1.7 and 2.6 times the measured."}, "notes": ["BoltzTraP2 interpolated the bands from 1650 irreducible k-points. The sums over the Fermi surface are at 300 K, without spin–orbit coupling. The plasma frequency is Drude's, unscreened. All electrons are taken to have one mean free path λ, which isn't calculated. Correlations that make electrons heavier are left out."], "values": {"plasma_frequency_eV": 5.59, "rms_fermi_velocity_1e5_m_per_s": 7.3, "resistivity_times_mean_free_path_1e-16_ohm_m2": 12.0, "lowest_plasma_frequency_eV": 4.42, "highest_plasma_frequency_eV": 6.09, "resistivity_times_mean_free_path_along_best_axis_1e-16_ohm_m2": 9.9, "resistivity_times_mean_free_path_along_worst_axis_1e-16_ohm_m2": 20.7}, "structure": {"cell": {"a": 4.324, "c": 10.713}, "sites": [["Sr", "2g", 0, 0.5, 0.2501], ["Zn", "1a", 0, 0, 0], ["Zn", "1b", 0.5, 0.5, 0], ["Zn", "1c", 0.5, 0.5, 0.5], ["Zn", "2g", 0, 0.5, 0.632], ["Zn", "2g", 0, 0.5, 0.8723], ["Ga", "1d", 0, 0, 0.5]], "relaxed_in": "r²SCAN", "starting_structure": "a calculated one from the Alexandria database"}, "ground_state": {"method": "r²SCAN", "program": "dft", "energy_above_hull_meV_per_atom": 33, "magnetic_order": "none"}, "notes_on_the_results": {"notes": ["The plasma frequency is 6.09 eV in the ab plane and 4.42 along c, with a root mean square of 5.59. On their own k-mesh, these sums have 0.45 states per eV and atom at the Fermi level.", "The resistivity times λ is 9.90 × 10⁻¹⁶ Ω m² in the ab plane and 20.7 along c, with a harmonic mean of 12.0."]}, "run_times": {"this_property": ["r²SCAN single point with band energies (10 atoms, 256 k-points, bands at 50 k-points): 34 s on 4 vCPUs (AMD EPYC).", "r²SCAN single point with band energies, 9 runs (10 atoms, 256 k-points): from 11 s (bands at 105 k-points) to 31 s (bands at 825 k-points) on 16 vCPUs (AMD EPYC), summing to 3.7 min.", "BoltzTraP2, band interpolation and Boltzmann transport, 5 runs (10 atoms, 7 bands): from 7 s (50 irreducible k-points) to 26 s (1,650 irreducible k-points) on 4 vCPUs (AMD EPYC), summing to 58 s.", "Together these used 65 vCPU-minutes."]}}